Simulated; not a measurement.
{"formula": "K5LiAs2", "space_group": "P6_3/mmc", "property": "spin–orbit splittings at the band edges", "method": {"name": "r²SCAN with spin–orbit coupling", "program": "dft", "known_error": "In our tests on 11 semiconductors with no atom heavier than tellurium, r²SCAN's split-off energies were typically 5% under the measured ones (in Carrier and Wei, arXiv:cond-mat/0403409), while its gaps are usually too narrow, and its spin splittings have had only one test against measurement (Sakano et al., arXiv:1205.3005)."}, "notes": ["The bands, and so the gap, were made self-consistent with spin–orbit coupling, with no atom moved.", "The crystal has an inversion, which with time reversal keeps every level twofold, so no band's spins are split."], "caution": "The crystal's structure or ground state is in some doubt; see the notes after the results.", "structure": {"cell": {"a": 5.742, "c": 19.141}, "sites": [["K", "2c", "1/3", "2/3", 0.25], ["K", "4e", 0, 0, 0.1326], ["K", "4f", "1/3", "2/3", 0.0511], ["Li", "2d", "1/3", "2/3", 0.75], ["As", "4f", "1/3", "2/3", 0.624]], "relaxed_in": "r²SCAN+rVV10", "starting_structure": "a calculated one from the Alexandria database"}, "values": {"r²SCAN_gap_without_the_coupling_eV": 0.67, "r²SCAN_gap_with_the_coupling_eV": 0.66, "valence_top_at": "M", "conduction_bottom_at": "Γ", "valence_spin_splitting_meV": 0, "valence_spin_splitting_coefficient_α_eV_Å": 0, "conduction_spin_splitting_meV": 0, "conduction_spin_splitting_coefficient_α_eV_Å": 0}, "ground_state": {"method": "r²SCAN+rVV10", "program": "dft", "energy_above_hull_meV_per_atom": 10, "magnetic_order": "none"}, "notes_on_the_results": {"notes": ["Without the coupling, neither edge is a threefold level that lies clear of the other bands, so no split-off energy is given.", "The remaining notes are on the crystal's structure and ground state.", "At its size, the gap in r²SCAN+rVV10 is typically 20 to 40% too narrow, by our tests, and can be under half the real one."]}, "run_times": {"this_property": ["r²SCAN single point, 2 runs (16 atoms): 17 s (32 k-points) and 23 s (98 k-points) on 4 vCPUs (Intel Xeon).", "r²SCAN single point with band energies (16 atoms, 72 k-points, bands at 47 k-points): 16 s on 16 vCPUs (Intel Xeon).", "r²SCAN single point with band energies (16 atoms, 72 k-points, bands at 8 k-points): 16 s on 4 vCPUs (AMD EPYC).", "r²SCAN+SOC single point with band energies (16 atoms, 50 k-points, with a search for the band edges over many further k-points): 16 s on 16 vCPUs (Intel Xeon).", "Together these used 12 vCPU-minutes."]}}